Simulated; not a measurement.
{"formula": "Rb3AgPu2Se6", "space_group": "C2/m", "property": "magnetic ground state among collinear orders", "method": {"name": "r²SCAN+rVV10", "program": "dft", "known_error": "On compounds of Ce, Yb and the actinides in our tests, it told rightly whether a magnet has a net moment or is an antiferromagnet in 29 of 41, and gave moments to 30 of 43 that have no magnetic order."}, "notes": ["The moments are spins alone, and a site's is that within a sphere whose radius is about 0.4 of its atom's shortest bond.", "A label such as Se1 counts that element's sites, in the structure's order.", "The values with spin–orbit coupling rest on a further run, with no atom moved and the spins started along c. All the others leave it out. A small change in an actinide's spin doesn't show that the coupling matters little.", "A partly filled 5f shell has several states in r²SCAN, and a calculation can end in one that is up to 0.1 eV per atom above the lowest, with another gap and another ranking of the magnetic orders.", "The moments on plutonium are the spins alone, without the orbital moment, which opposes the spin and is usually as large or larger. The real moments on plutonium, and their order, may be quite different, or they may vanish. With five 5f electrons plutonium's real moment is about 1 μB at most, and with six it is zero, so a larger spin here doesn't mean a larger real moment.", "The fillings of the 5f orbitals in these states weren't compared, so some of the difference between them may not be a coupling of the spins.", "r²SCAN puts the filled 5f levels of plutonium too high and the empty ones too low, so the real gap may be much wider than r²SCAN's."], "caution": "Some of these results are doubtful; see the notes after them.", "values": {"magnetic_order": "antiferromagnetic", "kind_of_order_is_decided_in_this_method": true, "net_moment_μB_per_formula_unit": 0.0, "site_moments_μB": {"Pu": [4.21, -4.21], "Se1": [0.12, -0.12]}, "with_spin_orbit": {"sizes_of_spin_moments_μB": {"Pu": 3.98}}, "without_it_on_the_same_k_points": {"sizes_of_spin_moments_μB": {"Pu": 4.21}}, "list_of_orders": [{"order": "the ground state's order (spins opposed in all of the Pu–Pu pairs at 4.24 Å, none at 4.28 Å and all at 8.09 Å)", "energy_meV_per_magnetic_atom": -23}, {"order": "spins opposed in all of the Pu–Pu pairs at 4.24 Å, none at 4.28 Å and none at 8.09 Å", "energy_meV_per_magnetic_atom": -23}, {"order": "spins opposed in half of the Pu–Pu pairs at 4.24 Å, all at 4.28 Å and none at 8.09 Å", "energy_meV_per_magnetic_atom": -23}, {"order": "spins opposed in half of the Pu–Pu pairs at 4.24 Å, all at 4.28 Å and all at 8.09 Å", "energy_meV_per_magnetic_atom": -22}, {"order": "parallel spins", "energy_meV_per_magnetic_atom": 0}]}, "structure": {"cell": {"a": 7.342, "b": 12.524, "c": 8.182, "beta": 106.48}, "sites": [["Rb", "2a", 0, 0, 0], ["Rb", "4g", 0, 0.3429, 0], ["Ag", "2d", 0, 0.5, 0.5], ["Pu", "4h", 0, 0.1681, 0.5], ["Se", "4i", 0.2198, 0, 0.6907], ["Se", "8j", 0.2408, 0.3257, 0.6998]], "relaxed_in": "r²SCAN+rVV10", "starting_structure": "a calculated one from the Alexandria database"}, "ground_state": {"method": "r²SCAN+rVV10", "program": "dft", "energy_above_hull_meV_per_atom": 59}, "notes_on_the_results": {"notes": ["By their coarse meshes of k-points, the list's energies can be several meV off.", "Spins are opposed in 2/3 of the Pu–Pu pairs at 4.21 Å.", "This is the lowest state found from 12 collinear starts. The list's distances and energies, per Pu, are from rougher runs with fewer k-points, on the structure relaxed from parallel spins. With the two compared states relaxed and with the full k-points, this state lies 45 meV per Pu below parallel spins. The list leaves out further states, from −6.5 up.", "The ground state's band edges weren't searched for again with spin–orbit coupling, so its gap with that may be too wide."]}}